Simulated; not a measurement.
{"formula": "Ti6PdSn", "space_group": "Pm-3", "property": "relaxed structure and formation energy", "method": {"name": "r²SCAN", "program": "dft", "known_error": "On alloys and other crystals with few anions or none in our tests, it missed measured formation enthalpies by 0.05 eV per atom and volumes by 1.5% on average. Its competing phases and elements may have used any of our builds. Put on one zero, their energies agreed within 0.13 meV per atom in nine of ten, but about one magnetic run in fifty ended in another state."}, "notes": ["A learned potential took the relaxation's first steps, and DFT finished it. No distortion of lower symmetry was looked for, except any that an order of spins or orbitals brings, so the crystal may be unstable against one.", "The values with spin–orbit coupling rest on a further run, with no atom moved and the spins started along c. All the others leave it out.", "The hull is built from a list of measured and predicted phases of these elements, in the same method. Most of those were relaxed by a learned potential and then loosely by DFT, which in a few left the potential's cell as it was.", "In our tests the cohesive energies of 22 transition metals missed by 0.4 eV per atom on average, and a compound carries its elements' errors in proportion.", "The states at the Fermi level are averaged over about 0.1 eV.", "The formation energy is relative to ω-Ti (lower in r²SCAN than its usual form), fcc Pd (ferromagnetic in r²SCAN, unlike the real metal; the moments lower that metal by about 10 meV per Pd atom) and grey Sn.", "Our list of phases has no other structure of this formula, so none was compared.", "r²SCAN puts grey tin, the reference for Sn, about 0.1 eV per atom too far below white tin, the metal (against the real difference in Mehl et al., arXiv:2010.07168). So a metal's formation energy can be about 0.1 eV too high for each Sn atom, as our fit to measured intermetallics also finds, with a wide scatter. That changes its energy above the hull only where elemental Sn is a competing phase."], "caution": "Some of these results are doubtful; see the notes after them.", "values": {"formation_energy_eV_per_atom": -0.321, "energy_above_hull_meV_per_atom": 21, "cohesive_energy_eV_per_atom": 4.75, "band_gap_eV": 0.0, "states_at_fermi_level_per_eV_per_atom": 1.0, "unenhanced_sommerfeld_coefficient_mJ_per_K2_per_mol_of_atoms": 2.36, "density_g_per_cm3": 6.29, "volume_Å3_per_atom": 16.89, "magnetic_order": "ferromagnetic", "kind_of_order_is_decided_in_this_method": false, "net_moment_μB_per_formula_unit": 0.5, "formation_energy_with_spin_orbit_eV_per_atom": -0.322, "band_gap_with_spin_orbit_eV": 0.0, "states_at_fermi_level_with_spin_orbit_per_eV_per_atom": 0.99, "dimensions_of_bonding": 3, "is_polar": false, "nearest_neighbours_Å": {"Ti–Ti": 2.48, "Ti–Pd": 2.85, "Ti–Sn": 2.89}, "neighbours": {"Ti": "10 Ti (1 at 2.48, 1 at 2.66 and 8 at 3.14 Å), 2 Pd at 2.85 Å and 2 Sn at 2.89 Å", "Pd": "12 Ti at 2.85 Å [distorted icosahedron]", "Sn": "12 Ti at 2.89 Å [icosahedron]"}, "lowest_mixture_of_other_formulas": [{"formula": "Ti3Pd", "space_group": "Pm-3n", "share_of_atoms": 0.5, "formation_energy_eV_per_atom": -0.342, "structure_is_from": "the Materials Project"}, {"formula": "Ti3Sn", "space_group": "Pm-3n", "share_of_atoms": 0.5, "formation_energy_eV_per_atom": -0.344, "structure_is_by_analogy": true}], "energy_above_that_mixture_meV_per_atom": 21}, "structure": {"cell": {"a": 5.132}, "sites": [["Ti", "6f", 0.2412, 0, 0.5], ["Pd", "1a", 0, 0, 0], ["Sn", "1b", 0.5, 0.5, 0.5]], "relaxed_in": "r²SCAN", "before_relaxation": {"source": "a calculated one from the Open Quantum Materials Database", "space_group": "Pm-3", "cell": {"a": 5.12}, "sites": [["Ti", "6f", 0.2415, 0, 0.5], ["Pd", "1a", 0, 0, 0], ["Sn", "1b", 0.5, 0.5, 0.5]]}}, "notes_on_the_results": {"notes": ["Another state ties with parallel spins, which are shown by convention.", "The relaxed crystal is itself among the listed phases, one from OQMD.", "The magnetic order is undecided, since the lowest states are too close to rank with confidence. DFT often gives a metal weak moments that the real one lacks, so this one's may not be real."]}, "run_times": {"relaxation_and_ground_state": ["The learned potential PET-MAD, first guess at the structure, which DFT may not use (8 atoms): 12 s on 4 vCPUs (AMD EPYC).", "r²SCAN single point, 9 runs (8 atoms): from 8 s (250 k-points, light settings) to 37 s (250 k-points, spin-polarised, light settings) on 4 vCPUs (AMD EPYC), summing to 2.7 min.", "r²SCAN single point, 3 runs (16 atoms, spin-polarised): from 11 s (5×5×5 k-mesh, light settings) to 64 s (7×7×7 k-mesh) on 16 vCPUs (AMD EPYC), summing to 90 s.", "r²SCAN relaxation, 2 runs (spin-polarised): 10 s (8 atoms, 250 k-points, 5 steps) and 83 s (16 atoms, 7×7×7 k-mesh, 4 steps) on 16 vCPUs (AMD EPYC).", "r²SCAN single point with band energies (8 atoms, 686 k-points, bands at 100 k-points, spin-polarised): 12 s on 16 vCPUs (AMD EPYC).", "r²SCAN single point with density of states (8 atoms, 128 k-points, 1,024-point k-mesh for the density of states, spin-polarised): 17 s on 4 vCPUs (AMD EPYC).", "r²SCAN+SOC single point with density of states (8 atoms, 128 k-points, 1,024-point k-mesh for the density of states): 31 s on 16 vCPUs (AMD EPYC).", "Together these used 73 vCPU-minutes."]}}